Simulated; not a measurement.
{"formula": "Na3Ce2MnS6", "space_group": "C2/m", "property": "magnetic ground state among collinear orders", "method": {"name": "r²SCAN", "program": "dft", "known_error": "On compounds of Ce, Yb and the actinides in our tests, it told rightly whether a magnet has a net moment or is an antiferromagnet in 29 of 41, and gave moments to 30 of 43 that have no magnetic order. Its competing phases and elements may have used any of our builds. Put on one zero, their energies agreed within 0.13 meV per atom in nine of ten, but about one magnetic run in fifty ended in another state."}, "notes": ["The moments are spins alone, and a site's is that within a sphere whose radius is about 0.4 of its atom's shortest bond.", "The polarisation is averaged over about 0.1 eV.", "r²SCAN leaves the 4f electron of trivalent Ce at the Fermi level, which can make an insulator a metal. A partly filled 4f shell has several states in r²SCAN, and a calculation can end in one that is up to 0.1 eV per atom above the lowest.", "Without a U, r²SCAN can turn an insulating sulfide or selenide with moments into a metal, as r²SCAN did GaV₄S₈ in our tests, though most such metals had no gap in HSE06 either.", "r²SCAN can give a metal moments that are too large, or that the real one lacks, and can choose the wrong order.", "The moment on Ce is the spin alone, without the orbital moment, which opposes the spin and is usually larger."], "caution": "Some of these results are doubtful; see the notes after them.", "values": {"magnetic_order": "ferromagnetic", "kind_of_order_is_decided_in_this_method": false, "net_moment_μB_per_formula_unit": 6.0, "magnetisation_T": 0.26, "site_moments_μB": {"Ce": 0.59, "Mn": 4.44}, "spin_polarisation_at_fermi_level_percent": 100, "whole_band_gap_of_the_insulating_spin_eV": 2.45, "list_of_orders": [{"order": "spins opposed in 2/3 of the Mn–Mn pairs at 6.91 Å, none at 6.99 Å and 1/4 of the Ce–Ce pairs at 6.99 Å", "energy_meV_per_magnetic_atom": -41}, {"order": "spins opposed in 2/3 of the Mn–Mn pairs at 6.91 Å, all at 6.99 Å and 3/4 of the Ce–Ce pairs at 6.99 Å", "energy_meV_per_magnetic_atom": -41}, {"order": "spins opposed in 2/3 of the Mn–Mn pairs at 6.91 Å, all at 6.99 Å and half of the Ce–Ce pairs at 6.99 Å", "energy_meV_per_magnetic_atom": -40}, {"order": "parallel spins", "energy_meV_per_magnetic_atom": 0}, {"order": "Ce opposed to Mn", "energy_meV_per_magnetic_atom": 8.7}]}, "structure": {"cell": {"a": 6.914, "b": 11.949, "c": 6.99, "beta": 109.23}, "sites": [["Na", "2a", 0, 0, 0], ["Na", "4g", 0, 0.335, 0], ["Ce", "4h", 0, 0.1671, 0.5], ["Mn", "2d", 0, 0.5, 0.5], ["S", "4i", 0.2531, 0, 0.7257], ["S", "8j", 0.2371, 0.3385, 0.7274]], "relaxed_in": "r²SCAN", "starting_structure": "a calculated one from the Alexandria database"}, "ground_state": {"method": "r²SCAN", "program": "dft", "energy_above_hull_meV_per_atom": 16}, "notes_on_the_results": {"notes": ["By their coarse meshes of k-points, the list's energies can be several meV off.", "The magnetic order is undecided, since the states that were compared may fill their orbitals differently. The values are for the one that ends lowest.", "This is the lowest state found from 13 collinear starts. The list's distances and energies, per Ce or Mn atom, are from rougher runs with fewer k-points, on the structure relaxed from parallel spins. With the two compared states relaxed and with the full k-points, the best other state lies 5.2 meV per Ce or Mn atom higher. The list leaves out further states, from −40 up.", "The rougher runs and the final ones disagree by far more than their k-points explain, so they probably reached different fillings of the orbitals. So the differences from parallel spins in the list aren't couplings of the spins, and the order is in doubt.", "The ground state's Fermi level lies less than 0.1 eV above a gap of about 0.5 eV, with 1 electron between them for every 12 atoms, and less than 0.1 eV below a gap of about 0.6 eV, with 1 hole between them for every 12 atoms. It is a half-metal, with its gap in the minority spin."]}}